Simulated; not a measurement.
{"formula": "YSc4O", "space_group": "Cmcm", "property": "surface energy and work function", "of": {"face": "(1 0 0)", "termination": "YSc4O, with YSc4O at 2.52 Å beneath it as cut"}, "method": {"name": "r²SCAN on a slab", "program": "dft", "known_error": "In our r²SCAN tests, work functions were 0.2 eV too low on average and up to 0.7 (37 faces of 16 crystals), and five elements' mean surface energies within 21% of measurement; compounds' are untested."}, "notes": ["The surface stress is rough: in our test on one face of a metal, it went from 0.8 to 1.9 N/m with the mesh and the thickness.", "The cut breaks 24.0 Sc–Sc (3.31 to 3.39 Å), 12.0 Y–Sc (2.93 to 3.46 Å) and 4.0 Sc–O (2.52 Å) bonds per nm², for the two new faces together.", "The slab is bare and stoichiometric. A learned potential (PET-OMat) chose its cut and starting positions, from which r²SCAN relaxed it. A reconstruction may have been missed, and no other thickness was tried."], "caution": "Some of these results are doubtful; see the notes after them.", "values": {"surface_energy_J_per_m2": 1.05, "work_function_eV": 3.18, "tensile_surface_stress_averaged_over_directions_N_per_m": 0.5, "outer_atoms_move_out_from_slab_middle_A": {"Sc": {"least": -0.4, "greatest": -0.11}, "Y": 0.39, "O": -0.11}}, "structure": {"cell": {"a": 5.043, "b": 15.611, "c": 6.402}, "sites": [["Y", "4c", 0, 0.2071, 0.25], ["Sc", "4c", 0, 0.803, 0.25], ["Sc", "4c", 0, 0.9956, 0.25], ["Sc", "8f", 0, 0.4032, 0.003], ["O", "4c", 0, 0.5017, 0.25]], "relaxed_in": "r²SCAN", "starting_structure": "a calculated one from the Alexandria database", "slab": {"atoms": 60, "thickness_A": 12.6, "surface_cell": {"a": 6.4, "b": 15.61, "gamma": 90.0}}}, "ground_state": {"method": "r²SCAN", "program": "dft", "energy_above_hull_meV_per_atom": 134, "magnetic_order": "none"}, "notes_on_the_results": {"notes": ["Those differ slightly, which adds to the error of any difference between the runs, and can by itself fail a check."]}, "run_times": {"this_property": ["The learned potential PET-OMat, first guess at the structure, which DFT may not use (12 atoms): 7 s on 4 vCPUs (AMD EPYC).", "The learned potential PET-OMat, screening and relaxations of candidate slabs, 3 runs (at most 112 atoms): from 79 s (1 face) to 7.4 min (13 faces) on 16 vCPUs (AMD EPYC), summing to 11 min.", "r²SCAN relaxation in a fixed cell, 3 runs (cell with vacuum): from 57 s (24 atoms, 48 k-points, 5 steps) to 3.9 min (36 atoms, 32 k-points, 7 steps) on 16 vCPUs, summing to 5.9 min.", "r²SCAN relaxation in a fixed cell (36 atoms, 32 k-points, cell with vacuum, 6 steps): 6 s on one H100 GPU.", "r²SCAN single point, 3 runs: from 3.0 min (12 atoms, 924 k-points) to 4.0 min (60 atoms, 36 k-points, cell with vacuum) on 4 vCPUs, summing to 11 min.", "r²SCAN single point, 3 runs: from 42 s (12 atoms, 891 k-points) to 2.1 min (36 atoms, 66 k-points, cell with vacuum) on 16 vCPUs (Intel Xeon), summing to 3.6 min.", "r²SCAN single point (12 atoms, 936 k-points): 5.6 min on 4 vCPUs (AMD EPYC 9R45).", "Together these used 6.7 vCPU-hours and 6 s of an H100.", "These runs were for 4 cuts of its faces together."]}}